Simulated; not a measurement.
{"formula": "BaBi7Ti6O24", "space_group": "P1", "property": "electric field gradients and quadrupole couplings", "method": {"name": "r²SCAN", "program": "dft", "known_error": "In our tests on 74 crystals, none a known magnet or with a U, 83 quadrupole couplings lay typically 10% from the measured ones, but small ones can be far off, and in four salts with nearly degenerate d orbitals Fe's Mössbauer splittings were mostly 1.6 to 3 times too large."}, "notes": ["The gradients are for atoms at rest. Vzz is the tensor's principal value of largest size. A coupling is the size of eQVzz/h, for the isotope's tabulated quadrupole moment Q (Stone, IAEA, INDC(NDS)-0833, 2021, and for Bi arXiv:2503.19488). A site's number counts its element's sites in the structure's order. The gradients are calculated with harder PAW data than usual, which can change the gradients at elements other than Bi by about a tenth.", "Spin–orbit coupling is left out, which can move the gradients at and beside Bi. In our tests it moved some heavy elements' by next to nothing, and Bi's in Bi₂Se₃ by over half.", "The gradients are those of the magnetic state, whose order, uneven filling of the orbitals or slight distortion can give a site a gradient or an asymmetry that the structure's symmetry forbids. Where it makes a site's atoms differ, the largest is given. An NQR line leaves out the hyperfine field of that order, which would split it.", "The remaining notes are on the crystal's structure and ground state.", "r²SCAN can choose the wrong magnetic order, or give one to a crystal that really has none."], "caution": "Some of these results are doubtful; see the notes after them.", "values": {"sites": {"Ba": {"Vzz_1e21_V_per_m2": -2.09, "asymmetry": 0.92, "isotope": "137Ba", "quadrupole_coupling_size_MHz": 11.9, "highest_NQR_line_MHz": 6.75}, "Bi1": {"Vzz_1e21_V_per_m2": -39.0, "asymmetry": 0.44, "Vzz_axis": "at 32° to its shortest bond (to O)", "isotope": "209Bi", "quadrupole_coupling_size_MHz": 398, "highest_NQR_line_MHz": 65.3}, "Bi2": {"Vzz_1e21_V_per_m2": -38.5, "asymmetry": 0.42, "Vzz_axis": "at 31° to its shortest bond (to O)", "isotope": "209Bi", "quadrupole_coupling_size_MHz": 393, "highest_NQR_line_MHz": 64.5}, "Bi3": {"Vzz_1e21_V_per_m2": -14.4, "asymmetry": 0.62, "Vzz_axis": "at 37° to its shortest bond (to O)", "isotope": "209Bi", "quadrupole_coupling_size_MHz": 147, "highest_NQR_line_MHz": 23.7}, "Bi4": {"Vzz_1e21_V_per_m2": -37.2, "asymmetry": 0.37, "Vzz_axis": "at 14° to its shortest bond (to O)", "isotope": "209Bi", "quadrupole_coupling_size_MHz": 380, "highest_NQR_line_MHz": 62.6}, "Bi5": {"Vzz_1e21_V_per_m2": -37.6, "asymmetry": 0.34, "Vzz_axis": "towards a neighbouring O", "isotope": "209Bi", "quadrupole_coupling_size_MHz": 384, "highest_NQR_line_MHz": 63.4}, "Bi6": {"Vzz_1e21_V_per_m2": -35.0, "asymmetry": 0.37, "Vzz_axis": "at 15° to its shortest bond (to O)", "isotope": "209Bi", "quadrupole_coupling_size_MHz": 357, "highest_NQR_line_MHz": 58.8}, "Bi7": {"Vzz_1e21_V_per_m2": 22.1, "asymmetry": 0.28, "Vzz_axis": "at 67° to its shortest bond (to O)", "isotope": "209Bi", "quadrupole_coupling_size_MHz": 225, "highest_NQR_line_MHz": 37.3}, "Ti1": {"Vzz_1e21_V_per_m2": 2.05, "asymmetry": 0.51, "isotope": "49Ti", "quadrupole_coupling_size_MHz": 12.2, "highest_NQR_line_MHz": 2.55}, "Ti2": {"Vzz_1e21_V_per_m2": -2.83, "asymmetry": 0.88, "isotope": "49Ti", "quadrupole_coupling_size_MHz": 16.9, "highest_NQR_line_MHz": 3.32}, "Ti3": {"Vzz_1e21_V_per_m2": 2.17, "asymmetry": 0.63, "isotope": "49Ti", "quadrupole_coupling_size_MHz": 13.0, "highest_NQR_line_MHz": 2.66}, "Ti4": {"Vzz_1e21_V_per_m2": 2.63, "asymmetry": 0.51, "isotope": "49Ti", "quadrupole_coupling_size_MHz": 15.7, "highest_NQR_line_MHz": 3.28}, "Ti5": {"Vzz_1e21_V_per_m2": -1.87, "asymmetry": 0.82, "isotope": "49Ti", "quadrupole_coupling_size_MHz": 11.2, "highest_NQR_line_MHz": 2.22}, "Ti6": {"Vzz_1e21_V_per_m2": 2.34, "asymmetry": 0.19, "isotope": "49Ti", "quadrupole_coupling_size_MHz": 14.0, "highest_NQR_line_MHz": 2.99}, "O1": {"Vzz_1e21_V_per_m2": -1.74, "asymmetry": 0.24, "isotope": "17O", "quadrupole_coupling_size_MHz": 1.08, "highest_NQR_line_MHz": 0.32}, "O2": {"Vzz_1e21_V_per_m2": 6.35, "asymmetry": 0.32, "isotope": "17O", "quadrupole_coupling_size_MHz": 3.93, "highest_NQR_line_MHz": 1.16}, "O3": {"Vzz_1e21_V_per_m2": -1.59, "asymmetry": 0.88, "isotope": "17O", "quadrupole_coupling_size_MHz": 0.985, "highest_NQR_line_MHz": 0.266}, "O4": {"Vzz_1e21_V_per_m2": 1.44, "asymmetry": 0.99, "isotope": "17O", "quadrupole_coupling_size_MHz": 0.894, "highest_NQR_line_MHz": 0.237}, "O5": {"Vzz_1e21_V_per_m2": -3.76, "asymmetry": 0.49, "isotope": "17O", "quadrupole_coupling_size_MHz": 2.33, "highest_NQR_line_MHz": 0.67}, "O6": {"Vzz_1e21_V_per_m2": -2.82, "asymmetry": 0.81, "isotope": "17O", "quadrupole_coupling_size_MHz": 1.75, "highest_NQR_line_MHz": 0.477}, "O7": {"Vzz_1e21_V_per_m2": 1.45, "asymmetry": 0.76, "isotope": "17O", "quadrupole_coupling_size_MHz": 0.894, "highest_NQR_line_MHz": 0.246}, "O8": {"Vzz_1e21_V_per_m2": -3.83, "asymmetry": 0.13, "isotope": "17O", "quadrupole_coupling_size_MHz": 2.37, "highest_NQR_line_MHz": 0.708}, "O9": {"Vzz_1e21_V_per_m2": -3.65, "asymmetry": 0.6, "isotope": "17O", "quadrupole_coupling_size_MHz": 2.26, "highest_NQR_line_MHz": 0.638}, "O10": {"Vzz_1e21_V_per_m2": -3.12, "asymmetry": 0.42, "isotope": "17O", "quadrupole_coupling_size_MHz": 1.93, "highest_NQR_line_MHz": 0.561}, "O11": {"Vzz_1e21_V_per_m2": 3.27, "asymmetry": 0.22, "isotope": "17O", "quadrupole_coupling_size_MHz": 2.03, "highest_NQR_line_MHz": 0.602}, "O12": {"Vzz_1e21_V_per_m2": -1.9, "asymmetry": 0.16, "isotope": "17O", "quadrupole_coupling_size_MHz": 1.18, "highest_NQR_line_MHz": 0.352}, "O13": {"Vzz_1e21_V_per_m2": 2.95, "asymmetry": 0.63, "isotope": "17O", "quadrupole_coupling_size_MHz": 1.82, "highest_NQR_line_MHz": 0.513}, "O14": {"Vzz_1e21_V_per_m2": 2.71, "asymmetry": 0.92, "isotope": "17O", "quadrupole_coupling_size_MHz": 1.68, "highest_NQR_line_MHz": 0.449}, "O15": {"Vzz_1e21_V_per_m2": 3.78, "asymmetry": 0.71, "isotope": "17O", "quadrupole_coupling_size_MHz": 2.34, "highest_NQR_line_MHz": 0.65}, "O16": {"Vzz_1e21_V_per_m2": 7.34, "asymmetry": 0.58, "isotope": "17O", "quadrupole_coupling_size_MHz": 4.54, "highest_NQR_line_MHz": 1.29}, "O17": {"Vzz_1e21_V_per_m2": 2.14, "asymmetry": 0.94, "isotope": "17O", "quadrupole_coupling_size_MHz": 1.32, "highest_NQR_line_MHz": 0.353}, "O18": {"Vzz_1e21_V_per_m2": -5.46, "asymmetry": 0.54, "isotope": "17O", "quadrupole_coupling_size_MHz": 3.38, "highest_NQR_line_MHz": 0.965}, "O19": {"Vzz_1e21_V_per_m2": -3.79, "asymmetry": 0.1, "isotope": "17O", "quadrupole_coupling_size_MHz": 2.35, "highest_NQR_line_MHz": 0.703}, "O20": {"Vzz_1e21_V_per_m2": -2.63, "asymmetry": 0.59, "isotope": "17O", "quadrupole_coupling_size_MHz": 1.63, "highest_NQR_line_MHz": 0.461}, "O21": {"Vzz_1e21_V_per_m2": 2.32, "asymmetry": 0.89, "isotope": "17O", "quadrupole_coupling_size_MHz": 1.43, "highest_NQR_line_MHz": 0.386}, "O22": {"Vzz_1e21_V_per_m2": -2.4, "asymmetry": 0.69, "isotope": "17O", "quadrupole_coupling_size_MHz": 1.48, "highest_NQR_line_MHz": 0.413}, "O23": {"Vzz_1e21_V_per_m2": -2.62, "asymmetry": 0.45, "isotope": "17O", "quadrupole_coupling_size_MHz": 1.62, "highest_NQR_line_MHz": 0.469}, "O24": {"Vzz_1e21_V_per_m2": 3.4, "asymmetry": 0.4, "isotope": "17O", "quadrupole_coupling_size_MHz": 2.1, "highest_NQR_line_MHz": 0.613}}}, "structure": {"cell": {"a": 5.39, "b": 5.407, "c": 17.317, "alpha": 99.02, "beta": 90.39, "gamma": 90.18}, "sites": [["Ba", "1a", 0.0038, -0.0096, -0.0021], ["Bi", "1a", 0.0101, 0.7908, 0.6893], ["Bi", "1a", 0.4817, 0.2895, 0.6898], ["Bi", "1a", 0.4819, 0.5859, 0.2638], ["Bi", "1a", 0.5123, 0.7045, 0.5396], ["Bi", "1a", 0.5247, 0.4523, 0.9695], ["Bi", "1a", 0.9723, 0.2062, 0.5395], ["Bi", "1a", 0.9887, 0.106, 0.2525], ["Ti", "1a", 0.0039, 0.425, 0.8539], ["Ti", "1a", 0.476, 0.1922, 0.3802], ["Ti", "1a", 0.4809, 0.0675, 0.1294], ["Ti", "1a", 0.4889, 0.9131, 0.8538], ["Ti", "1a", 0.9904, 0.5686, 0.1279], ["Ti", "1a", 0.988, 0.7039, 0.3809], ["O", "1a", 0.0132, 0.3707, 0.7524], ["O", "1a", 0.069, 0.6862, 0.253], ["O", "1a", 0.178, 0.0167, 0.3818], ["O", "1a", 0.1783, 0.291, 0.1349], ["O", "1a", 0.2361, 0.0196, 0.6171], ["O", "1a", 0.2392, 0.6915, 0.8822], ["O", "1a", 0.2677, 0.795, 0.12], ["O", "1a", 0.2508, 0.1978, 0.8856], ["O", "1a", 0.2509, 0.5196, 0.6174], ["O", "1a", 0.2811, 0.5102, 0.3768], ["O", "1a", 0.4134, 0.169, 0.2541], ["O", "1a", 0.4758, 0.8748, 0.7522], ["O", "1a", 0.5172, 0.0856, 0.0249], ["O", "1a", 0.5593, 0.2585, 0.482], ["O", "1a", 0.6942, 0.9124, 0.3441], ["O", "1a", 0.6971, 0.395, 0.1631], ["O", "1a", 0.7363, 0.0232, 0.6176], ["O", "1a", 0.7357, 0.1961, 0.8845], ["O", "1a", 0.734, 0.6798, 0.8816], ["O", "1a", 0.7715, 0.8879, 0.1486], ["O", "1a", 0.7498, 0.5233, 0.6175], ["O", "1a", 0.7572, 0.4292, 0.3458], ["O", "1a", 0.9219, 0.7587, 0.4834], ["O", "1a", 0.9192, 0.5044, 0.0227]], "relaxed_in": "r²SCAN", "starting_structure": "a guess, made by putting other elements into another crystal's structure, and relaxing or resizing it with learned potentials"}, "ground_state": {"method": "r²SCAN", "program": "dft", "energy_above_hull_meV_per_atom": 20, "magnetic_order": "ferromagnetic", "kind_of_order_is_decided_in_this_method": false}, "notes_on_the_results": {"notes": ["By Löwdin's projections, Bi1's p orbital along the axis of Vzz holds 0.63 electrons, and the two across it 0.51 each on average; Bi2's p orbital along the axis of Vzz holds 0.62 electrons, and the two across it 0.51 each on average; Bi5's p orbital along the axis of Vzz holds 0.61 electrons, and the two across it 0.50 each on average. These counts move charge from anions to cations, so they compare only between sites with like neighbours, and to about 0.03 electron. In our tests an imbalance of under 0.2 electron followed the gradient poorly.", "Where the asymmetry is near 1, Vzz's sign and axis say little.", "The remaining notes are on the crystal's structure and ground state.", "The magnetic order is undecided, since the lowest states are too close to rank with confidence.", "The gap depends on the order: in r²SCAN and on the same k-points, another state, with opposed spins and no net moment, has a gap that is 0.17 eV wider.", "The ground state's band edges weren't searched for again with spin–orbit coupling, so its gap with that may be too wide.", "In r²SCAN, a gap as narrow as this crystal's is often half the real one, or less."]}, "run_times": {"this_property": ["r²SCAN single point with electric field gradients (38 atoms, 98 k-points, spin-polarised, 800 eV cutoff): 15 min on 16 vCPUs (AMD EPYC).", "r²SCAN single point (38 atoms, 98 k-points, spin-polarised): 3.2 min on 16 vCPUs (AMD EPYC).", "Together these used 4.8 vCPU-hours."]}}